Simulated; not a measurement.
{"formula": "ZrTi5Co6", "space_group": "Cmmm", "property": "electric field gradients and quadrupole couplings", "method": {"name": "r²SCAN", "program": "dft", "known_error": "In our tests on 74 crystals, none a known magnet or with a U, 83 quadrupole couplings lay typically 10% from the measured ones, but small ones can be far off, and in four salts with nearly degenerate d orbitals Fe's Mössbauer splittings were mostly 1.6 to 3 times too large."}, "notes": ["The gradients are for atoms at rest. Vzz is the tensor's principal value of largest size. A coupling is the size of eQVzz/h, for the isotope's tabulated quadrupole moment Q (Stone, IAEA, INDC(NDS)-0833, 2021). A site's number counts its element's sites in the structure's order.", "The gradients are those of the magnetic state, whose order, uneven filling of the orbitals or slight distortion can give a site a gradient or an asymmetry that the structure's symmetry forbids. Where it makes a site's atoms differ, the largest is given. An NQR line leaves out the hyperfine field of that order, which would split it.", "The remaining notes are on the crystal's structure and ground state.", "r²SCAN puts the magnetic metals Cr, Fe and Co too low in energy beside many of their compounds, so one that has been made can seem unstable, most of all where that element is among its competing phases.", "r²SCAN can give a metal moments that are too large, or that the real one lacks, and can choose the wrong order."], "caution": "Some of these results are doubtful; see the notes after them.", "values": {"sites": {"Zr": {"Vzz_1e21_V_per_m2": -0.16, "asymmetry": 0.97, "isotope": "91Zr", "quadrupole_coupling_size_MHz": 0.67, "highest_NQR_line_MHz": 0.178}, "Ti1": {"Vzz_1e21_V_per_m2": -0.37, "asymmetry": 0.52, "isotope": "49Ti", "quadrupole_coupling_size_MHz": 2.21, "highest_NQR_line_MHz": 0.461}, "Ti2": {"Vzz_1e21_V_per_m2": -0.16, "asymmetry": 0.16, "isotope": "49Ti", "quadrupole_coupling_size_MHz": 0.932, "highest_NQR_line_MHz": 0.199}, "Ti3": {"Vzz_1e21_V_per_m2": 0.25, "asymmetry": 0.77, "isotope": "49Ti", "quadrupole_coupling_size_MHz": 1.47, "highest_NQR_line_MHz": 0.295}, "Co1": {"Vzz_1e21_V_per_m2": 0.63, "asymmetry": 0.75, "Vzz_axis": "along a", "isotope": "59Co", "quadrupole_coupling_size_MHz": 6.42, "highest_NQR_line_MHz": 1.29}, "Co2": {"Vzz_1e21_V_per_m2": 0.5, "asymmetry": 0.35, "Vzz_axis": "at 16° to its shortest bond (to Ti)", "isotope": "59Co", "quadrupole_coupling_size_MHz": 5.12, "highest_NQR_line_MHz": 1.08}}}, "structure": {"cell": {"a": 4.276, "b": 12.845, "c": 6.067}, "sites": [["Zr", "2a", 0, 0, 0], ["Ti", "2d", 0, 0, 0.5], ["Ti", "4i", 0, 0.3298, 0], ["Ti", "4j", 0, 0.3337, 0.5], ["Co", "4l", 0, 0.5, 0.2617], ["Co", "8n", 0, 0.1706, 0.2559]], "relaxed_in": "r²SCAN", "starting_structure": "a calculated one from the Alexandria database"}, "ground_state": {"method": "r²SCAN", "program": "dft", "energy_above_hull_meV_per_atom": 23, "magnetic_order": "ferromagnetic"}, "notes_on_the_results": {"notes": ["By Löwdin's projections, Co1's d orbitals hold 7.79 electrons, and dxy + dx²−y² − (dxz + dyz)/2 − dz² is −0.01, with z along the axis of Vzz; Co2's d orbitals hold 7.78 electrons, and dxy + dx²−y² − (dxz + dyz)/2 − dz² is −0.01, with z along the axis of Vzz. These counts move charge from anions to cations, so they compare only between sites with like neighbours, and to about 0.03 electron. A positive imbalance makes Vzz more positive, but uneven p orbitals, which aren't counted, often outweigh it.", "At Zr, Ti1, Ti2 and Ti3, a coarser mesh of k-points may change the gradient by up to a quarter, or by 0.04 × 10²¹ V/m² where it is small.", "Where the asymmetry is near 1, Vzz's sign and axis say little."]}, "run_times": {"this_property": ["r²SCAN single point with electric field gradients, 2 runs (12 atoms, spin-polarised): 40 s (540 k-points) and 88 s (1,050 k-points) on 16 vCPUs (Intel Xeon).", "r²SCAN single point (12 atoms, 576 k-points, spin-polarised): 84 s on 16 vCPUs (Intel Xeon).", "Together these used 57 vCPU-minutes."]}}